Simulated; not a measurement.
{"formula": "Y3GaN", "space_group": "Cmcm", "property": "magnetic moments under pressure", "method": {"name": "r²SCAN, from cells of slightly less and more volume with the shape and atoms relaxed, at 0 K", "program": "dft", "known_error": "In our tests of r²SCAN on three strongly magnetic metals, the net moment's fall with pressure was within 12% of the measured one in two of them, but three times too small in YFe₂, and in 29 crystals whose d ln m/d ln V was 1 or more, another meta-GGA found no magnetic order in half, and typically differed by a factor of two in the rest."}, "caution": "The crystal's structure or ground state is in some doubt; see the notes after the results.", "structure": {"cell": {"a": 3.613, "b": 12.556, "c": 9.487}, "sites": [["Y", "4c", 0, 0.0527, 0.25], ["Y", "8f", 0, 0.3751, 0.051], ["Ga", "4c", 0, 0.7441, 0.25], ["N", "4a", 0, 0, 0]], "relaxed_in": "r²SCAN", "starting_structure": "a calculated one from the Alexandria database"}, "values": {"log_moment_slope_with_log_volume": -0.53, "hydrostatic_bulk_modulus_GPa": 85.9}, "ground_state": {"method": "r²SCAN", "program": "dft", "energy_above_hull_meV_per_atom": 39, "magnetic_order": "antiferromagnetic"}, "notes_on_the_results": {"notes": ["With 2% less and more volume (steps of 0.02 in ln V), and the shape and atoms relaxed, in the same magnetic order, the pressure changes by +1.79 and −1.65 GPa, which is a bulk modulus of 85.9 GPa. Each 1% of volume changes a by 0.31%, b by 0.38% and c by 0.30%.", "The integral of the spin density's size, which is 0.18 μB per atom, changes by +1.04% when squeezed and by −1.08% when stretched, so d ln m/d ln V is −0.53.", "The remaining notes are on the crystal's structure and ground state.", "The crystal lies 39 meV per atom above another structure of this formula, one from OQMD in space group Pm-3m.", "DFT often gives a metal weak moments that the real one lacks, so this one's may not be real."]}, "run_times": {"this_property": ["r²SCAN relaxation in a fixed cell, 6 runs (20 atoms, 216 k-points, spin-polarised): from 45 s to 67 s (both of those: 3 steps) on 16 vCPUs, summing to 5.4 min."]}}